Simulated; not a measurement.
{"series": "Zn in place of Al at the dislocations of AlP", "what_changes": "the dislocation", "about": "These values are gathered from the members' own records, and the series may have further members that aren't given here. A pair of members is compared in the methods that have both. The methods disagree on it if two put it in opposite orders, each by more than any stated margin, and it's otherwise too close to tell if one is within that margin. Signs are counted likewise. A percentage is null where the mean size is within the margin. Agreement between methods doesn't show that they're right.", "quantities": [{"quantity": "the binding energy at the best place found, with the Fermi level at mid-gap unless a note says otherwise, in eV (positive for attraction)", "methods_and_checks": ["Plane-wave PAW DFT, on periodic arrays of dislocations 1 to 4 nm apart. r²SCAN relaxed the structures, and the other methods are single points. This kind of calculation missed its small check against measurements. In Si, r²SCAN binds neutral O 44% and neutral B 90% more strongly than measured, and neutral Au 53% more weakly, though measurements average over sites. A weaker check of sites, mostly against images of nitride alloys, passed with 9 of 10: in eight cases in GaN, AlN and diamond (four from one experiment) r²SCAN puts the solute on the observed side of the core, as its size alone would, and in GaN it picks the dislocation that gathers more Al, but not the one that gathers more Mg. Binding energies in other hosts, and the charge levels, are unchecked."], "members": [{"member": "30° Shockley partial (Al core)", "note": "Its charge is +1 at the core and −1 in the perfect crystal. Its Fermi level is 55% of the way up the gap. In HSE06 the clean cell would itself take up charge at that Fermi level, so the neutral line isn't the true reference there. Its record lists other doubts.", "r²SCAN": 1.1, "HSE06": 1.23, "dielectric-dependent r²SCAN hybrid": 1.19}, {"member": "30° Shockley partial (P core)", "note": "Its charge is −1 at the core and −1 in the perfect crystal. In r²SCAN the clean cell would itself take up charge at that Fermi level, so the neutral line isn't the true reference there. Its record lists other doubts."}]}]}